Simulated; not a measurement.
{"formula": "Mn2C", "space_group": "P-31m", "property": "magnetocrystalline anisotropy and orbital moments", "method": {"name": "r²SCAN with spin–orbit coupling, in the projected form, by second variation, summed by tetrahedra, without the spins' canting", "program": "dft", "known_error": "On 20 ferromagnetic metals in our tests, given their measured structures and orders, it had the measured easy direction for 16 and the anisotropy constant within a factor of two for 10, but another order can reverse its sign. r²SCAN has no unique form for spins that can tilt. On 60 random magnets with small cells, in the DFT code but with smearing, older PAW data and coarser k-meshes, the spin–orbit part in its multicollinear form, which we trust less, differed from the projected form's by a median of 21%, and had the other sign for 6."}, "notes": ["The anisotropy field is 2K/M, the magnetic hardness is √(K/μ₀M²), and the bound on the energy product is for a coercivity as large as that field.", "The anisotropy is for 0 K, and includes the dipolar energy. We haven't tested the orbital moments against measurements.", "An element's sites are numbered as they come in the structure.", "The remaining notes are on the crystal's structure and ground state.", "r²SCAN can give a metal moments that are too large, or that the real one lacks, and can choose the wrong order."], "caution": "The crystal's structure or ground state is in some doubt; see the notes after the results.", "structure": {"cell": {"a": 4.908, "c": 4.482}, "sites": [["Mn", "6k", 0.3359, 0, 0.2495], ["C", "1a", 0, 0, 0], ["C", "2d", "1/3", "2/3", 0.5]], "relaxed_in": "r²SCAN", "starting_structure": "a calculated one from the Open Quantum Materials Database"}, "values": {"anisotropy_constant_MJ_per_m3": 0.84, "anisotropy_energy_meV_per_magnetic_atom": 0.082, "easy_axis": "c", "direction_is_clear_of_the_k_point_error": true, "anisotropy_field_T": 1.1, "magnetic_hardness_parameter": 0.52, "bound_on_the_energy_product_kJ_per_m3": 776, "spin_magnetisation_T": 1.98, "orbital_moments_μB": {"spins along c": {"Mn": 0.013}, "spins along [1 −1 0]": {"Mn": 0.012}}}, "ground_state": {"method": "r²SCAN", "program": "dft", "energy_above_hull_meV_per_atom": 37, "magnetic_order": "ferromagnetic"}, "notes_on_the_results": {"notes": ["Spin–orbit coupling is added to the collinear state by second variation. In r²SCAN the spin moments within atomic spheres are Mn 2.55, C1 −0.26, C2 −0.29 μB.", "The easy axis is c. Spins at right angles to it, along [1 −1 0], cost 0.082 meV per magnetic atom more, so K = 0.84 MJ/m³, to within about 0.01 from the k-points and how they are summed.", "In meV per magnetic atom, the energy along [1 −1 0] less that along c is made of +0.076 from spin–orbit coupling in second variation with smearing, +0.002 from removing the smearing and +0.004 from the dipolar fields between the atoms (without a sample's shape). Half the change in each element's spin–orbit energy is Mn +0.078, C +0.000. That splits what two elements cause together equally between them, and would add up to the first part if second order were exact.", "Orbital moments are means over a site's atoms, projected on orthogonalised (Löwdin) atomic orbitals, in second variation, and positive where parallel to the atom's spin.", "The dipolar part is summed over the spin density of the run without spin–orbit coupling. It leaves out each atom's field on itself, taking an atom to be all the points that lie nearest to it. With touching spheres as the atoms, it would be +0.003 meV per magnetic atom, in place of +0.004.", "In its projected form, r²SCAN sees the spin density only along the direction that is being tested, so a tilt of the spins away from that direction has no exchange field. Symmetry lets the spins cant when they lie along some of these directions. The projected form leaves out the energy of that canting, which can exceed the whole anisotropy, and reverse its sign.", "The finest k-mesh has 4,608 points. The directions' energies are summed on it by tetrahedra, which have no smearing but converge more slowly with the k-mesh. The density, the spin and orbital moments and the elements' shares have a Gaussian smearing of 0.1 eV. The PAW data and the cutoff, of 528 eV, are the defaults of the DFT code.", "The remaining notes are on the crystal's structure and ground state.", "The crystal lies 37 meV per atom above another structure of this formula, one built by analogy with a form of Fe₂C, in space group Pnnm."]}, "run_times": {"this_property": ["r²SCAN single point (9 atoms, 576 k-points, spin-polarised): 15 s on 4 vCPUs (Intel Xeon).", "NumPy and SciPy, dipolar sum over the spin density: 5 s on 4 vCPUs (Intel Xeon).", "r²SCAN single point with force-theorem magnetic anisotropy, continued from the converged state (9 atoms, 576 k-points, 4,608-point k-mesh for the non-self-consistent bands, spin-polarised): 2.6 min on 4 vCPUs (Intel Xeon).", "Together these used 12 vCPU-minutes."]}}